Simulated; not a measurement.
{"property": "capture of carriers at a defect's level", "host": "β-Ga₂O₃", "formula": "Ga2O3", "space_group": "C2/m", "defect": "a vacancy of O", "symbol": "v_O", "level": "(+1/0)", "lies_on": "site 3 of O's 3 kinds (3 Ga at a mean 1.87 Å in the crystal)", "method": "Every value is calculated by DFT, and not measured, in our plane-wave PAW DFT code. Each is under its method's name: the screened hybrid HSE06; DD-r²SCAN, which is r²SCAN with a share of 1/ε∞ = 0.265 of unscreened exact exchange; the middle-range hybrid HISS; or plain r²SCAN, whose gap is too narrow. The cell has 170 sites, on r²SCAN's lattice, with one mean-value k-point and smooth cutoffs centred on 510 eV (HSE06 and HISS) and 540 eV (DD-r²SCAN and r²SCAN). Each charge's start came from a search of many sites, shapes and spins in r²SCAN and HSE06, on an earlier build. HSE06 relaxed those starts. To find two states that a downhill path joins, one charge's structure is then given the other charge and relaxed. Each method relaxed both states at those spins, and followed each along the line through the minima, with closed shells kept unpolarised. Lower electronic states were searched for at both minima's structures, and not at the other points. The points take a looser SCF tolerance than the default, which moved a test's energy by under 0.2 meV. Where the carrier leaves its orbital on the defect, the difference of the two curves is extended as a straight line. Levels have Kumagai and Oba's correction (Phys. Rev. B 89, 195205), and count from that method's own band edges. The ions beyond the cell are added, as a second vibration that a point charge displaces, to the relaxation energies, Huang–Rhys factors, light, barriers and cross-sections. Cross-sections follow Alkauskas, Yan and Van de Walle (Phys. Rev. B 90, 075202), on each method's anharmonic curves. All take HSE06's electron–phonon coupling with the bands within 26 meV of the edge, uncorrected for the cell's charge, and a point charge's Sommerfeld factor at HSE06's harmonic mean mass. That analysis is by our own code. There is no spin–orbit coupling, dispersion term, vibrational entropy or narrowing of the gap by vibrations.", "lab_check": {"result": "This kind missed most of the marks that were set before it was compared with measurements. Only its levels passed. The figures are HSE06's, mostly for Si, Ge and GaN, and no gate oxide or silicon nitride was checked.", "levels": "Passed in HSE06 and DD-r²SCAN, and missed in the other two. 55 of 57 were found, and missed by 0.13 eV on average (10% of the gap), and by up to 0.67. DD-r²SCAN's missed by 0.13, HISS's by 0.18 and r²SCAN's by 0.28. Differences within a host missed by 0.14 eV, which is 90% of their mean size, though those over 0.2 eV had the right sign in 93% of pairs. The only three in oxides (Ga₂O₃ and ZnO) were all about 0.4 eV too shallow (34 to 71% of their depth). HSE06's gaps of GaN and AlN are 8% too narrow, and the other hybrids' 5 to 16% too wide. Oxides' gaps may be further off.", "relaxation_energies": "Missed. 20 were too large by 0.17 eV on average (53% of the measured mean), as an offset and not a factor, and the other hybrids' were larger still. In GaN about 0.07 eV of that comes from how the measured ones are defined. Changes within a host were good to 28%, and those over 0.1 eV had the right sign in 96% of pairs. Ten phonon energies were 37% too low, largely as they leave out the ions beyond the cell.", "light": "Missed. All 16 energies were too low, by 0.45 eV on average (17%; DD-r²SCAN's missed by 12% and HISS's by 11%) and by up to 1.3 in ZnO, though changes over 0.2 eV within a host all had the right sign. Ten widths in GaN were within 11% on average, but their order was unreliable.", "cross_sections": "Missed badly. 30 of 44 got a value. The 16 that release under three times their relaxation energy were off by a median factor of 10, and by up to 10⁵. The other 14 were off by a median factor of about 6,000, and by up to 10¹⁰ or more, nearly all too low, as were all 7 at attractive centres.", "barriers": "Missed. The cross-sections' own had a value for only 11, which missed by 0.02 eV on average, or as much as their size. Of the 16 classical barriers on the curves, 8 were under 0.1 eV, and the rest were 0.12 to 2.3 eV. So a high barrier or a small cross-section here doesn't show that the real capture is slow."}, "known_error": "A random sample, of 69 levels of 25 defects, was repeated in HSE06 in a cell about twice as large, at one k-point. In gaps over 2 eV the levels moved by 0.3% of the gap on average, the relaxation energies by 1.5% of their mean and the barriers by 5% of theirs. In narrower gaps those were 1.3%, 7% and 27%, the last mostly in a few cases. Cross-sections typically moved under twofold, but at worst by over 10⁵ (in Ge). By the later, fuller set of those repeats, about one in nine distances between the minima, and one in seven Huang–Rhys factors, moved by 10% or more. Searching 26 crossings in all coordinates changed their barriers by about 20% of their mean, and lowered 5 by over 0.1 eV. In a small cell, VASP's HSE06 repeated 172 sums of the two relaxation energies to 0.3% of their mean in the wider gaps, and to 0.5% in the narrower. In one more it ended in another electronic state, and was 55% higher. A barrier that rests on an extended curve is rough. Searching 61 defects again, with three times the random moves, found a lower state at 7 of their 183 stable charges (4%).", "definitions": "Q is the mass-weighted distance along the straight line from the higher charge's minimum (x = 0) to the lower's (x = 1). A charge's relaxation energy is its energy at the other's structure above its own minimum. Its phonon energy is from the cell's curvature along Q about that minimum, and its Huang–Rhys factor counts the phonons in its relaxation. A barrier on the curves is the least classical energy at which the two states meet, with the carrier at its band's edge. Tunnelling or a crossing off the line can make a real activation energy far lower, and a repulsive centre's field adds to it. Marcus's is (released − λ)²/4λ, for the mean relaxation energy λ, where the two are within twofold. A capture is inverted if it releases more than the final charge's relaxation energy. Light's energies are vertical ones, between the level and that band's edge. They're given where they lie in the gap and both charges keep the carrier on the defect, and don't show that it glows. A width is at half height, for a Gaussian. It takes one vibration along the line for all those in the cell, and so is narrower than they would give wherever soft and stiff ones both take part. A cross-section is for direct capture by many phonons alone, into one final structure, and is the coefficient over √(3kT/m), with the density-of-states mass. It leaves out capture through excited or hydrogen-like states, other vibrations, Auger capture and light, so a real one can be far larger. The carrier is taken to be in its band, though many oxides trap holes by themselves. A host's atom between the sites, with an empty site beside it, has sometimes just swung aside by about 1 Å, with its bonds whole. A small v is a vacancy.", "notes_with_values_in_HSE06_unless_they_name_another_method": ["In this host HSE06 traps a hole with no defect, about 0.24 eV from its band's edge. So a defect binds one only by as much as its level is deeper than that.", "Some of these results are doubtful; see the notes after them."], "band_gap_eV": {"HSE06": 4.21, "DD-r²SCAN": 5.54, "HISS": 5.39, "r²SCAN": 3.02}, "level_above_valence_band_eV": {"HSE06": 2.0, "DD-r²SCAN": 2.8, "HISS": 2.7, "r²SCAN": 1.15}, "distance_between_the_minima_u½Å": {"HSE06": 3.46, "DD-r²SCAN": 3.54, "HISS": 3.58, "r²SCAN": 3.33}, "longest_move_of_an_atom_Å": {"HSE06": 0.26, "DD-r²SCAN": 0.26, "HISS": 0.27, "r²SCAN": 0.24}, "part_of_each_relaxation_energy_from_ions_beyond_the_cell_eV": 0.3, "states": [{"charge": 1, "net_spin_μB": 1, "structure_in_HSE06": "A 3-fold site of O is empty.", "relaxation_energy_eV": {"HSE06": 1.25, "DD-r²SCAN": 1.36, "HISS": 1.43, "r²SCAN": 1.08}, "phonon_energy_meV": {"HSE06": 25, "DD-r²SCAN": 25, "HISS": 26, "r²SCAN": 24}, "Huang_Rhys_factor": {"HSE06": 42.0, "DD-r²SCAN": 46.0, "HISS": 48.0, "r²SCAN": 37.0}}, {"charge": 0, "net_spin_μB": 0, "structure_in_HSE06": "A 3-fold site of O is empty. Of the host's other atoms, these have drawn together: Ga–Ga from 3.04 to 2.53 Å.", "relaxation_energy_eV": {"HSE06": 1.4, "DD-r²SCAN": 1.5, "HISS": 1.57, "r²SCAN": 1.27}, "phonon_energy_meV": {"HSE06": 31, "DD-r²SCAN": 31, "HISS": 32, "r²SCAN": 30}, "Huang_Rhys_factor": {"HSE06": 39.0, "DD-r²SCAN": 42.0, "HISS": 44.0, "r²SCAN": 36.0}}], "electron_capture": {"reaction": "v_O(+1) + e⁻ → v_O(0)", "centre": "attractive", "energy_released_eV": {"HSE06": 2.21, "DD-r²SCAN": 2.74, "HISS": 2.69, "r²SCAN": 1.87}, "barrier_rests_on_an_extended_curve_in": "DD-r²SCAN and HISS", "barrier_on_the_curves_eV": {"r²SCAN": 0.08}, "Marcus's_barrier_eV": {"HSE06": 0.15, "DD-r²SCAN": 0.3, "HISS": 0.23, "r²SCAN": 0.1}, "emitted_light_eV": {"HSE06": 0.81, "DD-r²SCAN": 1.24, "HISS": 1.12, "r²SCAN": 0.6}, "its_width_at_0_K_eV": {"HSE06": 0.53, "DD-r²SCAN": 0.55, "HISS": 0.56}, "absorbed_light_that_frees_the_carrier_eV": {"HSE06": 3.46, "DD-r²SCAN": 4.1, "HISS": 4.11, "r²SCAN": 2.96}, "direct_multiphonon_cross_section_at_300_K_cm²": {"HSE06": 3.9e-14, "DD-r²SCAN": 6.9e-16, "HISS": 3.8e-15, "r²SCAN": 1.5e-13}, "its_range_among_the_hybrids_in_decades": 1.8, "in_HSE06": {"coupling_eV_per_u½Å": 0.11, "coupling_taken_at": "v_O(0)", "Sommerfeld_factor_at_300_K": 7.7, "coefficient_at_300_K_cm³_per_s": 8.8e-07, "cross_section_cm²": {"150 K": 2.5e-14, "450 K": 5.9e-14}, "its_activation_energy_near_300_K_eV": 0.03}}, "hole_capture": {"reaction": "v_O(0) + h⁺ → v_O(+1)", "centre": "neutral", "energy_released_eV": {"HSE06": 2.0, "DD-r²SCAN": 2.8, "HISS": 2.7, "r²SCAN": 1.15}, "barrier_rests_on_an_extended_curve_in": "r²SCAN", "barrier_on_the_curves_eV": {"r²SCAN": 0.0}, "Marcus's_barrier_eV": {"HSE06": 0.09, "DD-r²SCAN": 0.33, "HISS": 0.24, "r²SCAN": 0.0}, "emitted_light_eV": {"HSE06": 0.75, "DD-r²SCAN": 1.44, "HISS": 1.28, "r²SCAN": 0.07}, "its_width_at_0_K_eV": {"HSE06": 0.5, "DD-r²SCAN": 0.53, "HISS": 0.54}, "absorbed_light_that_frees_the_carrier_eV": {"HSE06": 3.4, "DD-r²SCAN": 4.3, "HISS": 4.28, "r²SCAN": 2.42}, "direct_multiphonon_cross_section_at_300_K_cm²": {"HSE06": 9e-17, "DD-r²SCAN": 3.2e-20, "HISS": 4.9e-19, "r²SCAN": 3.6e-15}, "its_range_among_the_hybrids_in_decades": 3.4, "in_HSE06": {"coupling_eV_per_u½Å": 0.0083, "coupling_taken_at": "v_O(+1)", "Sommerfeld_factor_at_300_K": 1.0, "coefficient_at_300_K_cm³_per_s": 5.4e-10, "cross_section_cm²": {"150 K": 5.7e-17, "450 K": 1.5e-16}, "its_activation_energy_near_300_K_eV": 0.03}}, "agreement_between_methods": {"the_level_lies": {"in the gap's lower half": "HSE06 and r²SCAN", "in the gap's upper half": "DD-r²SCAN and HISS"}, "the_lower_barrier_on_the_curves_is": {"neither, within 0.05 eV or both too high": "HSE06", "the electron's": "DD-r²SCAN and HISS", "the hole's": "r²SCAN"}, "the_electron's_capture_is": {"inverted": "HSE06, DD-r²SCAN, HISS and r²SCAN"}, "the_hole's_capture_is": {"inverted": "HSE06, DD-r²SCAN, HISS and r²SCAN"}, "range_of_λ_among_the_hybrids_as_percent_of_its_mean": 12}, "atoms_in_HSE06": {"orbital_that_takes_the_carrier": "By Löwdin's projections at x = 0.5 and one k-point, which can make like atoms differ, it has 26% on Ga2 (mostly p), 26% on Ga1 (mostly p), 6% on O1 (mostly p) and 6% on O2 (mostly p), and 2% on the half of the atoms that is furthest from the defect.", "bonds_and_near_distances_that_change_most_Å_from_+1_to_0": ["Ga2–Ga1 2.944 → 2.528", "Ga2–Ga3 3.595 → 3.322", "Ga1–Ga3 3.595 → 3.324", "Ga1–O5 1.841 → 1.927", "Ga2–O3 1.841 → 1.926", "Ga2–O2 1.811 → 1.877", "Ga1–O1 1.810 → 1.876", "Ga2–O4 1.844 → 1.897"], "shortest_distances_between_a_vacancy's_neighbours_Å": ["Ga–Ga 2.94 → 2.53 (3.04 in the perfect crystal)", "Ga–Ga 3.59 → 3.32 (3.33 in the perfect crystal)", "Ga–Ga 3.60 → 3.32 (3.33 in the perfect crystal)"], "columns": "atom | place at x = 0, in Å from the defect's middle | move to x = 1, in Å | moments at x = 0 and 1, in μB | Bader charges likewise", "nearest_atoms": ["Ga1 | -1.07 1.47 -0.31 | 0.14 -0.21 0.04 | 0.27 0.00 | 1.61 1.37", "Ga2 | -1.07 -1.47 -0.32 | 0.14 0.21 0.04 | 0.27 0.00 | 1.61 1.37", "Ga3 | 2.14 0.00 0.38 | -0.06 0.00 -0.01 | 0.04 0.00 | 1.97 1.96", "O1 | -1.44 1.50 -2.08 | 0.00 0.01 0.02 | 0.06 0.00 | -1.32 -1.34", "O2 | -1.45 -1.50 -2.09 | 0.00 0.00 0.02 | 0.06 0.00 | -1.32 -1.34", "O3 | -2.34 -1.50 1.02 | 0.00 -0.02 0.00 | 0.05 0.00 | -1.33 -1.35", "O4 | -0.03 -2.96 0.00 | 0.01 0.06 0.00 | 0.01 0.00 | -1.33 -1.33", "O5 | -2.35 1.50 1.02 | 0.01 0.01 0.00 | 0.05 0.00 | -1.33 -1.35", "Ga4 | -0.98 -4.53 -0.29 | 0.00 0.07 0.01 | 0.00 0.00 | 1.98 1.98"]}, "curves_in_HSE06": {"columns": "x | Q in u½Å | the cell's energy in eV above its own minimum, of v_O(+1) | of v_O(0). Brackets mark a point that the curve leaves out, as one charge's electrons are changing their state there or before it, and a dash one that wasn't obtained.", "points": ["-2.14 | -7.42 | 2.203 | –", "-1.38 | -4.79 | 1.322 | (3.815)", "-0.86 | -2.98 | 0.573 | (2.914)", "-0.39 | -1.37 | 0.129 | 1.927", "0.00 | 0.00 | 0.000 | 1.101", "0.25 | 0.87 | 0.056 | 0.655", "0.50 | 1.73 | 0.228 | 0.307", "0.75 | 2.60 | 0.524 | 0.081", "1.00 | 3.46 | 0.951 | 0.000", "1.33 | 4.62 | 1.728 | 0.162", "1.63 | 5.65 | (2.613) | 0.626", "1.92 | 6.66 | – | 1.431", "2.21 | 7.64 | – | 2.642"]}, "host_crystal": {"primitive_cell_Å": ["0.0000 3.0398 0.0000", "-1.3888 0.0000 5.6410", "6.1283 -1.5199 0.0022"], "supercell_matrix": [[-2, -2, -1], [-4, 1, 0], [1, -1, -2]], "nearest_image_Å": 12.6, "means_over_directions_in_r²SCAN": {"optical_permittivity": 3.78, "static_permittivity": 11.0, "mean_longitudinal_optical_phonon_meV": 80}, "masses_of_one_band_and_valley_in_HSE06": {"electron": {"density_of_states": 0.27, "harmonic_mean": 0.27}, "hole": {"density_of_states": 3.7, "harmonic_mean": 3.6}}}, "notes_on_the_results": {"notes_with_values_in_HSE06_unless_they_name_another_method": ["This v_O(+1) lies 0.22 eV above the lowest that was found at that charge, which lies on site 1 of O's 3 kinds (3 Ga at a mean 1.91 Å in the crystal). The level between the two charges' lowest states, which needs a change of site, is at 2.22 eV from the valence band's edge.", "v_O(+1) is never the lowest charge (a negative U), by at least 0.55 eV: +2 and 0 are equal at 2.77 eV from the valence band's edge, though their lowest states and its own aren't all on one kind of site."]}, "run_times": ["HSE06 relaxation and search for lower electronic states in our DFT code, 3 runs (169 atoms): 20 to 25 s each on one H200.", "HSE06 relaxation and search for lower electronic states in our DFT code (169 atoms): 21 s on one H100.", "HSE06 in our DFT code: both charges' relaxations, the points of both curves, and the searches for lower electronic states (169 atoms): 150 s on one H200.", "HSE06 relaxation of the perfect supercell, and band edges in the primitive cell, in our DFT code (170 atoms): 19 s on one H200.", "HSE06 electron–phonon couplings with the band edges in our DFT code (169 atoms): 150 s on one H200.", "DD-r²SCAN in our DFT code: both charges' relaxations, the points of both curves, and the searches for lower electronic states (169 atoms): 229 s on one H200.", "DD-r²SCAN relaxation of the perfect supercell, and band edges in the primitive cell, in our DFT code (170 atoms): 17 s on one H200.", "HISS in our DFT code: both charges' relaxations, the points of both curves, and the searches for lower electronic states (169 atoms): 253 s on one H200.", "HISS relaxation of the perfect supercell, and band edges in the primitive cell, in our DFT code (170 atoms): 51 s on one H200.", "r²SCAN in our DFT code: both charges' relaxations, the points of both curves, and the searches for lower electronic states (169 atoms): 719 s on 32 vCPUs (AMD EPYC).", "r²SCAN relaxation of the perfect supercell, and band edges in the primitive cell, in our DFT code (170 atoms): 20 s on 32 vCPUs (AMD EPYC)."]}